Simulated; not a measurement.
{"material": "amorphous SiO₂/largely crystalline HfO₂ with an oxide layer of 50% Tl and 50% Y", "family": "dipole layers between amorphous silica and largely crystalline hafnia", "design": {"dopant": "Y", "codopant": "Tl", "share": 50}, "added_cations_1e14_per_cm2": {"Tl": 3.63, "Y": 3.63}, "method": "Learned potentials made this structure. NEP89 quenched the two films, and PET-MAD relaxed them, and then, with every mass set to 25 u, melted the middle of the stack at 5000 K, held it at 3200 K for 4.5 ps, cooled it to 1400 K in 9 ps and then to 100 K, and relaxed it. r²SCAN at 500 eV (PAW, Γ point, dipole correction) then relaxed it for up to 12 steps, towards 0.12 eV/Å. Atoms tagged 0 stayed where the potentials put them, and those tagged 2 moved as one body. The undoped stacks' and crystalline oxides' values were calculated beforehand in the DFT code, with the same PAW files. A threshold shift is the vacuum step of a blank, which is the same stack with a layer of HfO₂, less this stack's.", "check_against_measurements": "This method missed its check: for six elements, differences between mean shifts were 0.32 V off, where 0.25 was allowed and predicting no change gives 0.44. That supports a large change's direction, and not its size. The other quantities are unchecked. No measured shift was compared for Tl. Measured with Y alone, in other stacks: −0.14 V for 0.1 nm of its oxide, and −0.22 V for 0.7 nm (Zheng et al., IEEE Transactions on Electron Devices, 2022).", "limits": "There is no silicon channel, gate metal or fixed charge, and the layer was put at the interface by hand. The potentials have no explicit long-range electrostatics. PET-MAD's energies favour large dipoles more than r²SCAN's do, so it probably exaggerates differences between layers. The slab's free faces can set its gap. The melt's height is fixed by an assumed volume for each oxide, which the added thickness mostly repeats.", "note": "This is one small glass. Its step scatters from glass to glass by 0.6 to 1.2 V, depending on the layer, so only the mean of many is a prediction. A state's shares are as the DFT code divides it among the atoms, and another division would give other shares.", "zero_of_the_shifts": "The blank only adds HfO₂ to HfO₂, which should shift nothing, yet its vacuum step lies 0.26 ± 0.05 V from that of the stack with no layer, for an unknown cause. So the zero of these shifts is unsure by about that much, and those from the blank were mostly more negative than the measured ones.", "threshold_shift_of_all_cells_V": {"mean": -0.823, "standard_error": 0.08, "cells": 124, "mean_from_the_stack_with_no_layer": -0.56}, "r2SCAN": {"vacuum_step_hafnia_less_silica_eV": -1.992, "slab_gap_eV": 3.31, "highest_filled_state_shares": {"Si": 0.03, "O": 0.63, "Hf": 0.0, "Y": 0.01, "Tl": 0.32}, "lowest_empty_state_shares": {"Si": 0.0, "O": 0.37, "Hf": 0.38, "Y": 0.06, "Tl": 0.19}, "threshold_shift_V": 0.596, "largest_force_left_eV_per_angstrom": 0.211, "dopants": {"Tl": {"effective_coordination_number": 2.97, "oxygen_bond_angstrom": 2.62, "share_of_its_oxygens_on_Si": 0.7, "share_of_its_oxygens_on_Hf": 0.2}, "Y": {"effective_coordination_number": 4.86, "oxygen_bond_angstrom": 2.242, "share_of_its_oxygens_on_Si": 0.33, "share_of_its_oxygens_on_Hf": 0.61}}, "Si_O_Si_bridges": 43, "oxygens_on_one_Si": 10, "O_O_bonds": 0}, "structure_from_the_learned_potentials": {"cell_angstrom": [10.5, 10.5, 29.0], "elements": "Si O O Si O O O O O O O O O O Si O O O O Si O Si O Si O O O Si O O Si O Si Si O O O O O Si O O Si Si Si Si Si O O O O O O Si Si O O O Si Si Si Si O O O O O O Si Si O O O O Hf O O Hf Hf O O Hf O O O O O Hf Hf O O Hf Hf O O Hf O O O O O Hf O O O Hf Hf Hf O O Hf O O O Hf O O O O O O O O Hf O Hf Hf Hf Hf O O O O O O O O Hf Hf Hf Hf O O O Y O O O Y O O Tl Y Tl O O O Tl Y Tl", "tags": "1001111100110100100000001010110110011001000101000001100100111100111110012212212222211111122211212111212122211212122211221122112121112212122211111111111111111111", "positions_angstrom": [[5.629, 4.532, 9.59], [6.033, 1.217, 6.28], [3.886, 8.082, 8.596], [3.312, 4.885, 11.66], [0.969, 1.448, 11.805], [10.355, 6.881, 11.71], [9.978, 0.448, 9.897], [6.344, 3.04, 9.508], [4.447, 2.524, 8.007], [1.002, 2.716, 5.244], [2.324, 3.619, 11.932], [7.824, 9.561, 10.103], [8.086, 0.843, 7.966], [0.359, 9.405, 11.923], [3.244, 1.565, 8.537], [6.092, 9.52, 7.812], [2.28, 6.035, 11.197], [9.304, 9.105, 8.015], [6.905, 5.936, 6.009], [1.547, 9.244, 5.847], [5.449, 5.414, 8.259], [9.769, 4.477, 8.476], [0.288, 3.91, 7.376], [2.596, 6.413, 5.97], [6.554, 0.691, 11.706], [10.462, 9.365, 5.568], [6.44, 8.068, 18.151], [6.982, 0.121, 6.983], [4.273, 5.137, 12.911], [4.242, 4.563, 10.353], [2.14, 1.703, 5.858], [7.915, 2.937, 11.773], [7.544, 4.819, 16.79], [4.805, 9.402, 8.783], [7.857, 9.764, 5.914], [8.968, 3.408, 9.374], [1.321, 7.757, 9.626], [8.753, 5.523, 7.786], [1.642, 5.239, 5.372], [2.47, 2.026, 11.643], [5.622, 3.816, 6.108], [9.032, 7.354, 5.951], [8.516, 5.862, 6.222], [7.683, 1.493, 12.536], [4.952, 2.414, 6.456], [10.341, 0.359, 11.492], [9.152, 8.893, 6.38], [4.192, 6.049, 5.951], [2.104, 0.169, 5.306], [2.278, 7.878, 5.265], [9.487, 4.816, 5.361], [2.873, 1.846, 10.064], [1.508, 7.786, 13.654], [5.515, 5.344, 6.623], [2.284, 7.912, 8.348], [5.233, 9.445, 10.324], [2.138, 6.531, 7.525], [2.01, 1.713, 7.494], [8.798, 10.265, 9.029], [0.144, 8.064, 12.824], [0.878, 6.449, 10.505], [7.668, 3.556, 10.321], [3.814, 0.082, 8.374], [1.738, 9.137, 7.451], [0.166, 5.326, 9.578], [9.086, 0.694, 12.444], [6.987, 5.088, 10.435], [3.458, 1.434, 12.755], [6.608, 9.63, 11.202], [0.465, 4.179, 5.786], [3.65, 2.209, 5.509], [6.653, 8.613, 12.404], [7.42, 10.1, 23.69], [2.172, 3.089, 23.707], [7.754, 8.295, 19.676], [2.172, 10.094, 23.695], [4.615, 6.586, 23.756], [2.494, 8.456, 19.556], [6.044, 3.089, 22.216], [9.859, 3.093, 23.753], [7.419, 3.096, 23.684], [0.799, 10.094, 22.224], [9.861, 6.596, 23.747], [1.122, 8.432, 18.036], [9.764, 9.997, 16.291], [8.831, 10.128, 19.84], [3.889, 4.885, 18.091], [4.976, 3.128, 18.442], [7.769, 4.814, 19.724], [2.172, 6.596, 23.706], [4.615, 3.084, 23.751], [0.801, 3.096, 22.233], [2.406, 4.873, 19.64], [1.098, 3.085, 19.994], [10.184, 4.844, 21.938], [5.381, 9.847, 18.051], [2.208, 8.342, 21.744], [1.125, 10.093, 20.067], [3.656, 10.222, 19.424], [8.915, 4.803, 17.775], [7.456, 8.344, 21.739], [10.358, 6.632, 18.277], [10.183, 8.345, 21.932], [6.42, 4.928, 18.081], [2.211, 4.846, 21.751], [8.714, 8.344, 23.321], [3.464, 1.337, 23.329], [7.675, 1.375, 19.619], [1.111, 6.659, 20.029], [7.458, 4.852, 21.735], [2.471, 1.359, 19.59], [4.615, 10.086, 23.754], [6.614, 9.916, 16.398], [9.861, 10.094, 23.747], [8.711, 1.344, 23.318], [7.455, 1.345, 21.732], [3.613, 1.869, 17.677], [8.881, 6.495, 19.797], [10.183, 1.347, 21.934], [4.928, 1.337, 21.932], [10.267, 6.862, 16.306], [3.585, 6.653, 19.939], [4.933, 4.84, 21.941], [3.464, 8.336, 23.329], [6.315, 3.136, 20.064], [4.997, 6.588, 18.555], [8.711, 4.844, 23.321], [10.198, 10.112, 18.316], [6.045, 10.09, 22.221], [3.64, 3.089, 19.928], [6.315, 6.529, 20.137], [1.076, 1.256, 18.093], [2.208, 1.349, 21.744], [4.932, 8.338, 21.938], [7.436, 6.153, 15.949], [7.421, 6.595, 23.7], [8.995, 1.398, 18.014], [0.802, 6.595, 22.229], [6.05, 6.59, 22.226], [3.467, 4.837, 23.334], [10.361, 3.093, 18.192], [7.238, 3.373, 16.24], [6.33, 9.995, 19.918], [9.042, 8.318, 18.104], [2.1, 1.667, 16.076], [0.263, 2.923, 16.249], [1.002, 4.88, 18.175], [2.386, 10.239, 15.563], [1.003, 8.623, 15.565], [8.858, 3.129, 19.785], [7.286, 1.69, 14.056], [4.551, 3.162, 14.178], [8.288, 8.198, 15.857], [10.444, 4.959, 14.554], [6.235, 1.408, 18.128], [3.962, 8.237, 17.941], [9.531, 8.245, 14.008], [6.806, 6.264, 12.853], [7.807, 1.237, 16.056], [3.855, 9.451, 13.261]]}, "structure_after_r2SCAN": {"cell_angstrom": [10.5, 10.5, 29.0], "elements": "Si O O Si O O O O O O O O O O Si O O O O Si O Si O Si O O O Si O O Si O Si Si O O O O O Si O O Si Si Si Si Si O O O O O O Si Si O O O Si Si Si Si O O O O O O Si Si O O O O Hf O O Hf Hf O O Hf O O O O O Hf Hf O O Hf Hf O O Hf O O O O O Hf O O O Hf Hf Hf O O Hf O O O Hf O O O O O O O O Hf O Hf Hf Hf Hf O O O O O O O O Hf Hf Hf Hf O O O Y O O O Y O O Tl Y Tl O O O Tl Y Tl", "tags": "1001111100110100100000001010110110011001000101000001100100111100111110012212212222211111122211212111212122211212122211221122112121112212122211111111111111111111", "positions_angstrom": [[5.662, 4.535, 9.576], [6.033, 1.217, 6.28], [3.886, 8.082, 8.596], [3.325, 4.952, 11.609], [0.976, 1.487, 11.798], [10.357, 6.867, 11.596], [9.91, 0.59, 9.878], [6.374, 3.045, 9.489], [4.447, 2.524, 8.007], [1.002, 2.716, 5.244], [2.31, 3.698, 11.844], [7.892, 9.507, 10.085], [8.086, 0.843, 7.966], [0.276, 9.456, 11.735], [3.244, 1.565, 8.537], [6.092, 9.52, 7.812], [2.327, 6.071, 11.039], [9.304, 9.105, 8.015], [6.905, 5.936, 6.009], [1.547, 9.244, 5.847], [5.449, 5.414, 8.259], [9.769, 4.477, 8.476], [0.288, 3.91, 7.376], [2.596, 6.413, 5.97], [6.612, 0.727, 11.53], [10.462, 9.365, 5.568], [7.11, 7.926, 17.762], [6.982, 0.121, 6.983], [4.201, 5.315, 12.885], [4.312, 4.519, 10.392], [2.14, 1.703, 5.858], [7.868, 2.993, 11.798], [8.242, 4.679, 16.42], [4.805, 9.402, 8.783], [7.857, 9.764, 5.914], [8.993, 3.418, 9.405], [1.284, 7.797, 9.592], [8.753, 5.523, 7.786], [1.642, 5.239, 5.372], [2.474, 2.092, 11.698], [5.622, 3.816, 6.108], [9.032, 7.354, 5.951], [8.516, 5.862, 6.222], [7.637, 1.516, 12.487], [4.952, 2.414, 6.456], [10.314, 0.448, 11.449], [9.152, 8.893, 6.38], [4.192, 6.049, 5.951], [2.104, 0.169, 5.306], [2.278, 7.878, 5.265], [9.487, 4.816, 5.361], [2.958, 1.797, 10.134], [1.689, 7.892, 13.249], [5.515, 5.344, 6.623], [2.284, 7.912, 8.348], [5.281, 9.414, 10.308], [2.138, 6.531, 7.525], [2.01, 1.713, 7.494], [8.811, 10.28, 9.008], [0.221, 8.098, 12.611], [0.894, 6.451, 10.414], [7.68, 3.574, 10.315], [3.814, 0.082, 8.374], [1.738, 9.137, 7.451], [0.198, 5.308, 9.536], [9.104, 0.795, 12.487], [7.017, 5.107, 10.404], [3.284, 1.64, 13.039], [6.669, 9.636, 11.143], [0.465, 4.179, 5.786], [3.65, 2.209, 5.509], [6.717, 8.682, 12.399], [8.075, 9.966, 23.315], [2.827, 2.955, 23.332], [8.398, 8.165, 19.322], [2.827, 9.96, 23.32], [5.271, 6.452, 23.381], [3.137, 8.32, 19.169], [6.7, 2.955, 21.841], [10.515, 2.959, 23.378], [8.075, 2.962, 23.308], [1.454, 9.96, 21.848], [10.516, 6.462, 23.372], [1.756, 8.293, 17.685], [10.305, 9.889, 15.974], [9.452, 10.03, 19.483], [4.534, 4.747, 17.73], [5.575, 2.969, 18.074], [8.406, 4.673, 19.342], [2.827, 6.462, 23.331], [5.271, 2.95, 23.376], [1.457, 2.961, 21.857], [3.053, 4.738, 19.264], [1.74, 2.947, 19.613], [10.84, 4.71, 21.563], [5.998, 9.725, 17.717], [2.863, 8.208, 21.369], [1.766, 9.967, 19.695], [4.283, 10.102, 19.045], [9.57, 4.744, 17.452], [8.111, 8.209, 21.364], [10.99, 6.485, 17.936], [10.838, 8.211, 21.557], [7.072, 4.663, 17.659], [2.866, 4.712, 21.376], [9.37, 8.21, 22.946], [4.119, 1.202, 22.954], [8.313, 1.283, 19.236], [1.765, 6.521, 19.673], [8.113, 4.718, 21.359], [3.085, 1.233, 19.175], [5.27, 9.952, 23.379], [7.209, 9.81, 16.082], [10.516, 9.96, 23.371], [9.366, 1.21, 22.942], [8.11, 1.211, 21.357], [4.206, 1.748, 17.269], [9.512, 6.365, 19.474], [10.839, 1.213, 21.558], [5.583, 1.203, 21.557], [10.868, 6.689, 15.981], [4.236, 6.516, 19.552], [5.589, 4.706, 21.566], [4.119, 8.202, 22.954], [6.95, 3.003, 19.708], [5.643, 6.439, 18.163], [9.367, 4.71, 22.946], [10.828, 10.026, 17.977], [6.701, 9.956, 21.846], [4.275, 2.937, 19.57], [6.944, 6.373, 19.742], [1.685, 1.13, 17.706], [2.863, 1.215, 21.369], [5.587, 8.204, 21.563], [7.955, 6.016, 15.624], [8.076, 6.461, 23.325], [9.617, 1.291, 17.64], [1.457, 6.461, 21.854], [6.706, 6.456, 21.851], [4.122, 4.703, 22.959], [11.03, 2.948, 17.769], [8.274, 3.264, 15.747], [6.956, 9.857, 19.554], [9.711, 8.197, 17.808], [2.778, 1.528, 15.443], [0.973, 2.805, 15.852], [1.659, 4.747, 17.815], [2.912, 10.018, 15.321], [1.444, 8.494, 15.272], [9.505, 3.009, 19.413], [7.146, 1.592, 13.983], [5.083, 3.618, 14.179], [8.693, 8.084, 15.734], [10.82, 4.746, 14.197], [6.87, 1.306, 17.749], [4.621, 8.102, 17.597], [9.678, 8.192, 13.828], [7.045, 6.399, 12.734], [8.435, 1.082, 15.64], [3.916, 9.39, 12.866]]}, "run_times": ["melt and quench of 2 cells with the learned potential PET-MAD, 64 runs (160 atoms): 2,143 to 5,660 s each on 4 vCPUs (AMD EPYC, Intel Xeon).", "r²SCAN relaxation, 124 runs (160 atoms): 97 to 1,588 s each on 16 vCPUs (AMD EPYC, Intel Xeon).", "HSE06 single point, 4 runs (160 atoms): 531 to 1,010 s each on 16 vCPUs (AMD EPYC, Intel Xeon)."]}